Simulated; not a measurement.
{"fragment": "Ru(dmpd)", "formula": "RuC7H11", "abbreviations": {"dmpd": "2,4-dimethylpentadienyl, C7H11"}, "face": "Ru(10-15)", "about": "Part of a network of reactions for the thermal atomic layer deposition of Ru on itself. The slab was cut from the crystal at rev-vdW-DF2's lattice (a = 2.711, c = 4.276 Å), and is 7.2 Å thick, with its lowest 50% of atoms held. It has narrow (0001) terraces, between steps of both close-packed sorts. In rev-vdW-DF2's tests of this slab with Cl, CO and an adatom, a finer k-mesh than the energies' moved an energy of adsorption by up to 0.01 eV (0.6%), a wider cell (where the site was the same) by 0.01 eV (0.6%), and more held layers by 0.13 eV (7.0%), where the percentages are of those energies' mean size.", "method": "Plane-wave PAW DFT. rev-vdW-DF2 made the structures and vibrations, from starts that learned potentials proposed, and r²SCAN+rVV10, optB88-vdW and RPBE are single points on those structures. optB88-vdW is close kin to rev-vdW-DF2, so their agreement shows little, and RPBE has no dispersion, so it binds large fragments too weakly. A star marks what is adsorbed. Each fragment is alone in its cell on a clean face, where a film that grows is crowded and rough. Energies are electronic, with no zero-point energy unless they say so. The slab is Ru80, with its lowest 40 atoms held, in a cell of 1.35 nm² by 25 Å, with a dipole correction. Its k-mesh is 2×2 shifted for structures and 3×3 for energies, which are extrapolated from a Gaussian smearing of 0.2 eV. Each energy had a search for lower electronic states. rev-vdW-DF2's also tested for a magnet, and the other methods have spin only where it found one. Free molecules and solids were relaxed in rev-vdW-DF2 too, in cells and meshes of their own, and each method has one cutoff for them and the slab. Atoms count as bonded within 1.22 times the sum of their covalent radii plus 0.1 Å, and hollows of different stacking aren't told apart. Wavenumbers are with the slab held still, so by the reduced mass the stretch of a bond to one of its atoms is too low, by up to about half where that atom is much the lighter.", "search": "The learned potential PET-MAD relaxed 112 starts, which were made by docking it at random sites. It then tried 96 changes to the lowest. Another learned potential relaxed 144 more starts. DFT relaxed 5 of the proposed structures.", "known_errors": ["Against 9 binding energies of H, O and small molecules on Ru, Rh and Ir, derived from measurements, the mean absolute error was 0.33 eV (29% of the mean size) in rev-vdW-DF2, 0.49 (43%) in r²SCAN+rVV10, 0.33 (29%) in optB88-vdW and 0.29 (25%) in RPBE. In rev-vdW-DF2, all of them were too strong. RPBE's error is mostly that of NH₃ and two alkanes, which it binds too weakly or not at all. In rev-vdW-DF2, 7 differences between them of over 0.2 eV (0.61 on average) were 25% off, and 100% had the right sign. So rev-vdW-DF2 missed our pass mark (0.2 eV and 25%, with differences under 50% off and 85% right in sign). Trends between faces are barely tested. No measured case had a halogen, a precursor or a large ligand, or was on Mo or a compound.", "In all 26 whole reactions that were checked against tabulated enthalpies (of metal halides, carbonyls and RuO₄), all four methods put the way from the gaseous precursor to the film too far uphill, by a mean 1.6 to 1.9 eV a molecule (47% to 57% of the mean size). Their spread doesn't show this error, and how it's shared among the steps is unknown.", "A random 75 early fragments were searched again, about three times as hard and from another seed. In rev-vdW-DF2 that found a state over 0.1 eV lower (3% of a mean formation energy) in 6 of them, by at most 0.8 eV. The larger ones among them had had about 50 to 65 starts on PET-MAD, where later ones have 112."], "first_starts_that_became_something_else_on_PET-MAD": {"Ru(CH3C(CH)CH2)(CH3CCH2)*": 7, "RuH(CH3C(CH)CHC(CH2)CH3)*": 5, "RuH2(CH3C(CH)CC(CH2)CH3)*": 1, "Ru(CH3C(CH)CHC(CH2)CH3)* + H*": 1}, "formation_energy_eV": {"reaction": "Ru(solid) + 7 CH4(g) → Ru(dmpd)* + 8.5 H2(g)", "rev-vdW-DF2": 3.85, "r²SCAN+rVV10": 4.25, "optB88-vdW": 3.84, "RPBE": 6.37, "range": "2.53 eV, 55% of their mean size (0.41 eV without RPBE)", "signs": "agree"}, "in_rev-vdW-DF2": {"bonded": "Ru to 5 Ru; C to 1 Ru (×3); C to 2 Ru", "bonds_to_the_slab_Å": {"Ru1–Ru(s)": [2.46, 2.56, 2.59, 2.64, 2.67], "C5–Ru(s)": [2.28], "C10–Ru(s)": [2.46, 2.52], "C12–Ru(s)": [2.14], "C13–Ru(s)": [2.22]}, "own_bonds_Å": {"Ru1–C2": 2.1, "C2–C5": 1.47, "C5–C6": 1.52, "C5–C10": 1.44, "C10–C12": 1.46, "C12–C13": 1.46, "C12–C16": 1.51}, "bader_charge_e": -0.36, "bader_charges_e": {"Ru1": 0.12, "C2": -0.2, "C5": -0.08, "C6": 0.03, "C10": -0.12, "C12": -0.08, "C13": -0.22, "C16": 0.03}, "work_function_eV": {"clean": 4.87, "with_it": 4.27}, "d_band_centre_of_the_bonded_atoms_when_clean_eV": -1.43, "largest_move_of_a_slab_atom_Å": 0.1, "wavenumbers_cm-1": "64 72 81 134 142 166 186 187 210 245 272 296 311 332 367 406 449 484 529 565 583 690 760 827 860 898 910 960 972 973 998 1003 1044 1152 1234 1285 1327 1349 1351 1380 1388 1407 1416 1425 1429 1442 2856 2892 2910 2933 2943 2979 2999 3003 3008 3023 3050", "poses_and_their_eV_above_it_on_the_structures_mesh": [["Ru to 5 Ru; C to 1 Ru (×3); C to 2 Ru", 0.0], ["Ru to 5 Ru; C to 1 Ru; C to 2 Ru", 0.19], ["Ru to 5 Ru; C to 1 Ru; C to 2 Ru", 0.3], ["Ru to 5 Ru; C to 1 Ru (×2); C to 2 Ru", 0.46]], "structure_Å": "Ru1 0.00 0.00 0.56; C2 0.68 0.75 2.41; H3 -0.19 1.36 2.66; H4 0.77 -0.12 3.08; C5 1.95 1.45 2.21; C6 3.17 0.72 2.73; H7 3.13 -0.35 2.48; H8 3.20 0.80 3.84; H9 4.11 1.12 2.33; C10 2.14 2.87 2.00; H11 3.18 3.17 2.15; C12 1.22 4.00 1.95; C13 1.83 5.31 1.85; H14 2.86 5.44 2.22; H15 1.17 6.17 2.10; C16 -0.26 3.90 2.25; H17 -0.41 3.71 3.33; H18 -0.76 3.10 1.68; H19 -0.76 4.84 1.99; Ru(s) 0.13 -1.50 -1.51; Ru(s) -0.15 1.34 -1.49; Ru(s) -2.24 -0.32 -0.68; Ru(s) 2.29 -1.19 -0.12; Ru(s) 2.06 1.53 -0.06; Ru(s) 1.84 4.24 -0.09"}, "run_times": ["a search for a fragment's poses with the learned potential PET-MAD (99 atoms): 1,167 s on 16 vCPUs (Intel Xeon).", "relaxations with a learned potential, and not DFT (99 atoms): 40 s on one shared H100.", "rev-vdW-DF2 relaxation of a slab, 6 runs (80 to 99 atoms): 45 to 1,687 s each on 16 vCPUs (AMD EPYC, Intel Xeon).", "rev-vdW-DF2 single point on a slab, with a search for lower electronic states, 3 runs (80 to 99 atoms): 31 to 624 s each on 16 vCPUs (AMD EPYC, Intel Xeon).", "r²SCAN+rVV10 single point on a slab, with a search for lower electronic states, 2 runs (80 to 99 atoms): 170 to 237 s each on 16 vCPUs (AMD EPYC).", "optB88-vdW single point on a slab, with a search for lower electronic states, 2 runs (80 to 99 atoms): 45 to 90 s each on 16 vCPUs (AMD EPYC).", "RPBE single point on a slab, with a search for lower electronic states, 2 runs (80 to 99 atoms): 39 to 85 s each on 16 vCPUs (AMD EPYC, Intel Xeon).", "rev-vdW-DF2 force constants of an adsorbate by finite differences in the DFT code, 4 runs (99 atoms): 643 to 945 s each on 16 vCPUs (AMD EPYC, Intel Xeon)."]}